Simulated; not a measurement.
{"material": "amorphous SrO on Ge", "family": "amorphous insulators on silicon, germanium and other cubic channels", "design": {"channel": "Ge", "host": "Sr", "guest": null, "share": 0.2, "nitrogen": 0}, "what": "one periodic stack of amorphous SrO and Ge(001), with two interfaces", "formula": "Sr61Ge88O77", "method": "A stack is periodic, with two abrupt interfaces on Ge(001), and has no native oxide, interlayer, hydrogen or fixed charge. The insulator has just enough extra anions to take the electrons of the faces' cut bonds. The insulator was melted and quenched between the faces by the learned potential PET-MAD, with every mass set to 25 u, under restraints that keep the channel whole, its back bonds free of anions, the anions apart and the film unpolarised. Then r²SCAN relaxed it for up to about eight steps at one k-point, with the channel's inner planes held, and lined up the two sides by the potentials at their atoms. The insulator's edges are medians over 6 cells of the glass alone, which PET-MAD quenched and r²SCAN relaxed. They are from PBE0 with 1/ε∞ of exact exchange, in one snapshot of PET-MAD's zero-point and 300 K vibrations. The channel's edges are HSE06's at r²SCAN's lattice, with the valence edge raised as spin–orbit coupling raises r²SCAN's. The code is our DFT code, but for the channel's lattice and spin–orbit shift and the glass's ε∞, which are VASP's.", "check_against_measurements": {"summary": "This method failed its check, against internal photoemission from one group on 12 channels and photoemission from seven groups on silicon. Between channels, a change in the insulator's conduction edge over the channel's valence edge was 0.68 eV off (root mean square), where 0.5 was allowed and predicting no change gives 0.70. A change of insulator was 0.69 eV off for electrons, against 0.64, and 0.87 for holes, against 0.92. Without silica, both were about twice as far off as predicting no change. Against internal photoemission, the conduction edges of insulators other than silica lay 0.5 eV too low on silicon, on average, and 0.5 eV too high on germanium. Barriers for holes were 0.7 eV too high on average, and Al₂O₃'s and HfO₂'s on silicon 0.9 to 2.3 eV too high. Nine of the alloy channels weren't compared, SiGe among them. The channel's gap, which the barrier for electrons subtracts, is unchecked, as are the density, the permittivity and the bonds.", "properties": {}}, "caveats": ["The potential feels no long-range field, and it sets where the ions near the interface end up, and so the interface's dipole. Melting eight pairs again in r²SCAN moved their mean barriers by up to 0.7 eV, and the standard errors leave that out.", "A stack has a gap if r²SCAN gives it over 0.3 eV at its one k-point. The others are averaged in, and the mean is unsound if they are the majority.", "By our own rule, a cell is partly crystallised if its cations' strongest Bragg peak is over half a perfect crystal's. Glassy ones have 0.15 to 0.4 of it, and some lie between.", "The hybrid's gaps of these glasses can miss those of real films by about 2 eV either way. Silica's is 9.9 eV against a measured 8.9 (Afanas'ev and Stesmans, 2000)."], "this_stack": {"electron_barrier_ev": 1.634, "hole_barrier_ev": 1.873, "r2scan_gap_at_one_k_point_ev": 0.852}, "mean_of_all_stacks": {"electron_barrier_ev": 1.593, "hole_barrier_ev": 1.914, "percent_with_a_gap": 100.0}, "partly_crystallised": false, "strongest_bragg_peak_of_the_cations": 0.173, "mean_atom_of_the_channel_faces": {"bonds_to_insulator_anions": 2.062, "bonds_to_insulator_cations": 0.0, "bonds_along_the_face": 0.0, "share_with_under_four_bonds": 0.0}, "largest_force_left_ev_angstrom": 0.113, "quench_ps": 13.8, "structure_from_learned_potential": {"lattice_angstrom": [[11.361, 0.0, 0.0], [0.0, 11.361, 0.0], [0.0, 0.0, 37.761]], "sites_fractional": [["Ge", 0.0163, 0.023, 0.3741], ["Ge", 0.2433, 0.2331, 0.375], ["Ge", 0.9752, 0.4891, 0.3779], ["Ge", 0.2714, 0.764, 0.3772], ["Ge", 0.488, 0.9786, 0.3789], ["Ge", 0.7724, 0.2675, 0.3791], ["Ge", 0.5102, 0.527, 0.3802], ["Ge", 0.7291, 0.7351, 0.378], ["Ge", 0.1266, 0.3807, 0.3409], ["Ge", 0.3812, 0.1189, 0.3396], ["Ge", 0.1269, 0.8742, 0.3401], ["Ge", 0.3779, 0.628, 0.3383], ["Ge", 0.6246, 0.3796, 0.3434], ["Ge", 0.8739, 0.1307, 0.3381], ["Ge", 0.6251, 0.8753, 0.3395], ["Ge", 0.8667, 0.6244, 0.3394], ["Ge", 0.003, 0.2552, 0.3016], ["Ge", 0.2512, 0.9993, 0.3015], ["Ge", 0.9992, 0.7487, 0.3027], ["Ge", 0.2505, 0.5014, 0.302], ["Ge", 0.5032, 0.2518, 0.3035], ["Ge", 0.75, 0.0007, 0.302], ["Ge", 0.5024, 0.7521, 0.3009], ["Ge", 0.7462, 0.4979, 0.3017], ["Ge", 0.125, 0.125, 0.2633], ["Ge", 0.375, 0.375, 0.2633], ["Ge", 0.125, 0.625, 0.2633], ["Ge", 0.375, 0.875, 0.2633], ["Ge", 0.625, 0.125, 0.2633], ["Ge", 0.875, 0.375, 0.2633], ["Ge", 0.625, 0.625, 0.2633], ["Ge", 0.875, 0.875, 0.2633], ["Ge", 0.0, 0.0, 0.2256], ["Ge", 0.25, 0.25, 0.2256], ["Ge", 0.0, 0.5, 0.2256], ["Ge", 0.25, 0.75, 0.2256], ["Ge", 0.5, 0.0, 0.2256], ["Ge", 0.75, 0.25, 0.2256], ["Ge", 0.5, 0.5, 0.2256], ["Ge", 0.75, 0.75, 0.2256], ["Ge", 0.125, 0.375, 0.188], ["Ge", 0.375, 0.125, 0.188], ["Ge", 0.125, 0.875, 0.188], ["Ge", 0.375, 0.625, 0.188], ["Ge", 0.625, 0.375, 0.188], ["Ge", 0.875, 0.125, 0.188], ["Ge", 0.625, 0.875, 0.188], ["Ge", 0.875, 0.625, 0.188], ["Ge", 0.0, 0.25, 0.1504], ["Ge", 0.25, 0.0, 0.1504], ["Ge", 0.0, 0.75, 0.1504], ["Ge", 0.25, 0.5, 0.1504], ["Ge", 0.5, 0.25, 0.1504], ["Ge", 0.75, 0.0, 0.1504], ["Ge", 0.5, 0.75, 0.1504], ["Ge", 0.75, 0.5, 0.1504], ["Ge", 0.125, 0.125, 0.1128], ["Ge", 0.375, 0.375, 0.1128], ["Ge", 0.125, 0.625, 0.1128], ["Ge", 0.375, 0.875, 0.1128], ["Ge", 0.625, 0.125, 0.1128], ["Ge", 0.875, 0.375, 0.1128], ["Ge", 0.625, 0.625, 0.1128], ["Ge", 0.875, 0.875, 0.1128], ["Ge", 0.9951, 0.0079, 0.0735], ["Ge", 0.2471, 0.2514, 0.0749], ["Ge", 0.9982, 0.5046, 0.074], ["Ge", 0.2482, 0.7492, 0.0747], ["Ge", 0.5084, 0.9974, 0.0725], ["Ge", 0.7552, 0.2441, 0.0751], ["Ge", 0.5027, 0.4991, 0.0747], ["Ge", 0.7497, 0.7514, 0.0718], ["Ge", 0.1231, 0.3787, 0.0371], ["Ge", 0.377, 0.1263, 0.0387], ["Ge", 0.1219, 0.8754, 0.0374], ["Ge", 0.3775, 0.6255, 0.0378], ["Ge", 0.6295, 0.3703, 0.0383], ["Ge", 0.8538, 0.1106, 0.0329], ["Ge", 0.6391, 0.8796, 0.0285], ["Ge", 0.8686, 0.6218, 0.0333], ["Ge", 0.9746, 0.2702, 0.0031], ["Ge", 0.2709, 0.985, 0.002], ["Ge", 0.9908, 0.7574, 0.998], ["Ge", 0.2739, 0.4804, 0.0001], ["Ge", 0.4916, 0.2581, 0.0008], ["Ge", 0.7522, 0.929, 0.9701], ["Ge", 0.4857, 0.7592, 0.9977], ["Ge", 0.7555, 0.4756, 0.9956], ["O", 0.4289, 0.5345, 0.8748], ["Sr", 0.0138, 0.7754, 0.4295], ["O", 0.23, 0.7004, 0.4179], ["Sr", 0.3913, 0.1847, 0.7638], ["O", 0.464, 0.8959, 0.5828], ["Sr", 0.2644, 0.7505, 0.9419], ["O", 0.1219, 0.3516, 0.48], ["Sr", 0.5429, 0.835, 0.5277], ["O", 0.367, 0.1749, 0.89], ["Sr", 0.1233, 0.1484, 0.6758], ["O", 0.189, 0.2214, 0.733], ["Sr", 0.8191, 0.094, 0.7171], ["Sr", 0.1067, 0.0605, 0.769], ["O", 0.9173, 0.1366, 0.4904], ["Sr", 0.4484, 0.7242, 0.4471], ["Sr", 0.2836, 0.3545, 0.8548], ["Sr", 0.7727, 0.2886, 0.8069], ["O", 0.2607, 0.5224, 0.8055], ["O", 0.5752, 0.9857, 0.8738], ["Sr", 0.7298, 0.1939, 0.6308], ["O", 0.9389, 0.6926, 0.7783], ["O", 0.9583, 0.798, 0.488], ["Sr", 0.8814, 0.4958, 0.7524], ["O", 0.1302, 0.1264, 0.3858], ["Sr", 0.7811, 0.6491, 0.4703], ["Sr", 0.8704, 0.9551, 0.5261], ["O", 0.9596, 0.3844, 0.8127], ["Sr", 0.3439, 0.0764, 0.5904], ["Sr", 0.9007, 0.3379, 0.4658], ["O", 0.0737, 0.4977, 0.729], ["O", 0.5321, 0.7587, 0.6587], ["O", 0.4799, 0.697, 0.9551], ["Sr", 0.5921, 0.5188, 0.5341], ["O", 0.9152, 0.1501, 0.6605], ["O", 0.2231, 0.0809, 0.4992], ["Sr", 0.5858, 0.8908, 0.707], ["O", 0.7756, 0.0353, 0.5842], ["O", 0.3675, 0.5188, 0.646], ["Sr", 0.5829, 0.3467, 0.4526], ["O", 0.3807, 0.3661, 0.985], ["Sr", 0.7138, 0.7026, 0.7773], ["O", 0.1983, 0.1916, 0.8172], ["Sr", 0.0088, 0.2083, 0.8517], ["O", 0.8286, 0.8185, 0.6533], ["O", 0.4988, 0.2429, 0.5001], ["O", 0.5917, 0.6713, 0.4917], ["O", 0.3437, 0.8351, 0.8903], ["Sr", 0.3817, 0.8561, 0.7768], ["Sr", 0.3151, 0.3273, 0.52], ["Sr", 0.7207, 0.6307, 0.6478], ["Sr", 0.4549, 0.0127, 0.9262], ["Sr", 0.9024, 0.5725, 0.8351], ["Sr", 0.134, 0.363, 0.7786], ["O", 0.7369, 0.4439, 0.4854], ["Sr", 0.0564, 0.4891, 0.9282], ["O", 0.7225, 0.5052, 0.8001], ["Sr", 0.9064, 0.81, 0.7144], ["O", 0.9929, 0.9669, 0.8883], ["Sr", 0.156, 0.6602, 0.7638], ["O", 0.0482, 0.6349, 0.88], ["O", 0.6553, 0.9904, 0.5016], ["Sr", 0.6341, 0.1476, 0.5431], ["O", 0.0534, 0.7011, 0.959], ["O", 0.5381, 0.3097, 0.7975], ["O", 0.7934, 0.0653, 0.95], ["O", 0.7926, 0.7864, 0.4172], ["Sr", 0.2276, 0.4233, 0.6037], ["Sr", 0.4305, 0.6912, 0.6056], ["O", 0.1215, 0.3501, 0.6528], ["O", 0.735, 0.4061, 0.6449], ["O", 0.5341, 0.2044, 0.9591], ["Sr", 0.5285, 0.4143, 0.6156], ["O", 0.5343, 0.751, 0.8097], ["O", 0.2838, 0.0478, 0.6488], ["O", 0.1904, 0.8556, 0.807], ["Sr", 0.1101, 0.1512, 0.4525], ["O", 0.3852, 0.864, 0.3936], ["Sr", 0.4778, 0.4994, 0.935], ["O", 0.749, 0.2212, 0.8721], ["Sr", 0.5355, 0.1835, 0.8515], ["O", 0.2803, 0.2721, 0.418], ["Sr", 0.7323, 0.2642, 0.9354], ["O", 0.2347, 0.0307, 0.9584], ["Sr", 0.2885, 0.0097, 0.85], ["Sr", 0.2458, 0.4161, 0.6971], ["Sr", 0.2114, 0.4705, 0.4344], ["Sr", 0.7602, 0.0175, 0.4444], ["Sr", 0.4522, 0.1488, 0.6751], ["Sr", 0.6225, 0.3906, 0.7358], ["Sr", 0.9422, 0.9691, 0.6203], ["O", 0.0604, 0.9527, 0.7125], ["Sr", 0.072, 0.1667, 0.5397], ["Sr", 0.4629, 0.6097, 0.6972], ["O", 0.8757, 0.3778, 0.9806], ["O", 0.8878, 0.3669, 0.3938], ["Sr", 0.641, 0.9436, 0.8104], ["O", 0.5288, 0.1979, 0.6037], ["O", 0.129, 0.3322, 0.8942], ["O", 0.707, 0.8484, 0.9327], ["O", 0.6461, 0.0588, 0.6746], ["Sr", 0.969, 0.8761, 0.8219], ["O", 0.9041, 0.8722, 0.9761], ["O", 0.9736, 0.9873, 0.4171], ["Sr", 0.9156, 0.7737, 0.9078], ["O", 0.6176, 0.6359, 0.3965], ["Sr", 0.2504, 0.2443, 0.9392], ["O", 0.4505, 0.0366, 0.8072], ["O", 0.6158, 0.6144, 0.5907], ["O", 0.3792, 0.8775, 0.9857], ["O", 0.4462, 0.3286, 0.7098], ["Sr", 0.1733, 0.882, 0.5146], ["Sr", 0.2639, 0.8922, 0.6915], ["O", 0.4441, 0.497, 0.4216], ["O", 0.7326, 0.2234, 0.4219], ["Sr", 0.5559, 0.772, 0.8796], ["Sr", 0.7776, 0.0088, 0.8851], ["O", 0.0532, 0.9704, 0.5621], ["O", 0.5469, 0.0202, 0.4192], ["O", 0.3734, 0.8533, 0.491], ["O", 0.7426, 0.9033, 0.7485], ["O", 0.0086, 0.5507, 0.4194], ["O", 0.3995, 0.4768, 0.5609], ["O", 0.2294, 0.2493, 0.5707], ["O", 0.6839, 0.477, 0.9543], ["O", 0.7905, 0.8022, 0.8505], ["Sr", 0.5011, 0.5213, 0.8149], ["Sr", 0.4239, 0.0533, 0.4739], ["Sr", 0.9239, 0.3621, 0.6752], ["Sr", 0.6362, 0.9152, 0.6213], ["O", 0.9213, 0.0773, 0.8041], ["Sr", 0.0188, 0.0346, 0.9471], ["O", 0.3211, 0.7225, 0.7275], ["O", 0.4093, 0.9986, 0.7248], ["O", 0.8103, 0.2977, 0.7344], ["Sr", 0.2451, 0.6774, 0.8524], ["O", 0.0501, 0.2347, 0.964], ["O", 0.251, 0.5244, 0.9554], ["O", 0.6803, 0.6002, 0.7194]]}, "structure_after_r2scan": {"lattice_angstrom": [[11.361, 0.0, 0.0], [0.0, 11.361, 0.0], [0.0, 0.0, 37.761]], "sites_fractional": [["Ge", 0.0122, 0.0207, 0.3735], ["Ge", 0.2375, 0.2308, 0.375], ["Ge", 0.9716, 0.4864, 0.3773], ["Ge", 0.2666, 0.7643, 0.3759], ["Ge", 0.4826, 0.9782, 0.3776], ["Ge", 0.769, 0.2662, 0.3781], ["Ge", 0.5063, 0.5271, 0.3787], ["Ge", 0.7253, 0.7332, 0.377], ["Ge", 0.1241, 0.3796, 0.3409], ["Ge", 0.3763, 0.1198, 0.3393], ["Ge", 0.1227, 0.8739, 0.3393], ["Ge", 0.3745, 0.6289, 0.3374], ["Ge", 0.6215, 0.3781, 0.343], ["Ge", 0.8713, 0.1292, 0.3379], ["Ge", 0.6223, 0.8749, 0.3391], ["Ge", 0.8643, 0.6225, 0.3389], ["Ge", 0.0013, 0.2535, 0.3013], ["Ge", 0.2491, 0.9982, 0.301], ["Ge", 0.9973, 0.7471, 0.3019], ["Ge", 0.2489, 0.4998, 0.3014], ["Ge", 0.501, 0.2502, 0.3027], ["Ge", 0.7488, 0.9996, 0.3012], ["Ge", 0.5012, 0.7511, 0.3002], ["Ge", 0.7442, 0.4961, 0.3012], ["Ge", 0.125, 0.125, 0.2633], ["Ge", 0.375, 0.375, 0.2633], ["Ge", 0.125, 0.625, 0.2633], ["Ge", 0.375, 0.875, 0.2633], ["Ge", 0.625, 0.125, 0.2633], ["Ge", 0.875, 0.375, 0.2633], ["Ge", 0.625, 0.625, 0.2633], ["Ge", 0.875, 0.875, 0.2633], ["Ge", 0.0, 0.0, 0.2256], ["Ge", 0.25, 0.25, 0.2256], ["Ge", 0.0, 0.5, 0.2256], ["Ge", 0.25, 0.75, 0.2256], ["Ge", 0.5, 0.0, 0.2256], ["Ge", 0.75, 0.25, 0.2256], ["Ge", 0.5, 0.5, 0.2256], ["Ge", 0.75, 0.75, 0.2256], ["Ge", 0.125, 0.375, 0.188], ["Ge", 0.375, 0.125, 0.188], ["Ge", 0.125, 0.875, 0.188], ["Ge", 0.375, 0.625, 0.188], ["Ge", 0.625, 0.375, 0.188], ["Ge", 0.875, 0.125, 0.188], ["Ge", 0.625, 0.875, 0.188], ["Ge", 0.875, 0.625, 0.188], ["Ge", 0.0, 0.25, 0.1504], ["Ge", 0.25, 0.0, 0.1504], ["Ge", 0.0, 0.75, 0.1504], ["Ge", 0.25, 0.5, 0.1504], ["Ge", 0.5, 0.25, 0.1504], ["Ge", 0.75, 0.0, 0.1504], ["Ge", 0.5, 0.75, 0.1504], ["Ge", 0.75, 0.5, 0.1504], ["Ge", 0.125, 0.125, 0.1128], ["Ge", 0.375, 0.375, 0.1128], ["Ge", 0.125, 0.625, 0.1128], ["Ge", 0.375, 0.875, 0.1128], ["Ge", 0.625, 0.125, 0.1128], ["Ge", 0.875, 0.375, 0.1128], ["Ge", 0.625, 0.625, 0.1128], ["Ge", 0.875, 0.875, 0.1128], ["Ge", 0.9954, 0.0073, 0.0741], ["Ge", 0.2481, 0.2509, 0.0755], ["Ge", 0.9995, 0.5026, 0.0745], ["Ge", 0.2487, 0.7482, 0.0752], ["Ge", 0.5085, 0.9966, 0.0733], ["Ge", 0.756, 0.2435, 0.0753], ["Ge", 0.5026, 0.4985, 0.0754], ["Ge", 0.7492, 0.7517, 0.0727], ["Ge", 0.1235, 0.3758, 0.0373], ["Ge", 0.3773, 0.125, 0.0394], ["Ge", 0.1222, 0.875, 0.0381], ["Ge", 0.3772, 0.6235, 0.0384], ["Ge", 0.6289, 0.3696, 0.039], ["Ge", 0.8532, 0.1074, 0.0335], ["Ge", 0.6382, 0.8799, 0.0297], ["Ge", 0.869, 0.6208, 0.0349], ["Ge", 0.9756, 0.2641, 0.0041], ["Ge", 0.2724, 0.9828, 0.003], ["Ge", 0.9896, 0.7558, 0.9998], ["Ge", 0.2748, 0.4783, 0.0009], ["Ge", 0.4917, 0.2565, 0.0016], ["Ge", 0.7507, 0.9334, 0.9723], ["Ge", 0.486, 0.7573, 0.9991], ["Ge", 0.7589, 0.4737, 0.9972], ["O", 0.42, 0.525, 0.8769], ["Sr", 0.0075, 0.7715, 0.429], ["O", 0.2233, 0.6986, 0.416], ["Sr", 0.3721, 0.1781, 0.7672], ["O", 0.436, 0.8816, 0.5821], ["Sr", 0.2638, 0.7476, 0.9439], ["O", 0.1088, 0.3436, 0.479], ["Sr", 0.5259, 0.8301, 0.527], ["O", 0.3616, 0.1661, 0.8912], ["Sr", 0.0978, 0.1391, 0.6764], ["O", 0.1656, 0.215, 0.7338], ["Sr", 0.7857, 0.083, 0.7137], ["Sr", 0.0748, 0.0637, 0.7701], ["O", 0.9029, 0.1288, 0.4894], ["Sr", 0.4388, 0.7212, 0.4454], ["Sr", 0.2805, 0.3478, 0.8558], ["Sr", 0.7612, 0.2798, 0.808], ["O", 0.254, 0.5192, 0.8084], ["O", 0.5789, 0.9818, 0.8736], ["Sr", 0.7027, 0.178, 0.6278], ["O", 0.9242, 0.6839, 0.7799], ["O", 0.9468, 0.7908, 0.4872], ["Sr", 0.876, 0.4816, 0.7533], ["O", 0.125, 0.124, 0.3858], ["Sr", 0.7687, 0.6441, 0.4692], ["Sr", 0.854, 0.9439, 0.5247], ["O", 0.9483, 0.3763, 0.8121], ["Sr", 0.328, 0.0698, 0.592], ["Sr", 0.8882, 0.3318, 0.4654], ["O", 0.0703, 0.4961, 0.7324], ["O", 0.5155, 0.741, 0.6565], ["O", 0.4785, 0.6929, 0.9571], ["Sr", 0.571, 0.5118, 0.5311], ["O", 0.8883, 0.1355, 0.6595], ["O", 0.2103, 0.0748, 0.4996], ["Sr", 0.5617, 0.8728, 0.7059], ["O", 0.7526, 0.0197, 0.5823], ["O", 0.3457, 0.5026, 0.6447], ["Sr", 0.5696, 0.3384, 0.4497], ["O", 0.3811, 0.3642, 0.986], ["Sr", 0.6997, 0.6909, 0.7754], ["O", 0.1846, 0.1849, 0.818], ["Sr", 0.9988, 0.2101, 0.8538], ["O", 0.8113, 0.8062, 0.6534], ["O", 0.4846, 0.2394, 0.4981], ["O", 0.579, 0.6689, 0.4905], ["O", 0.3424, 0.8323, 0.8925], ["Sr", 0.3716, 0.8511, 0.779], ["Sr", 0.2982, 0.3151, 0.5203], ["Sr", 0.6997, 0.6193, 0.6461], ["Sr", 0.4572, 0.0026, 0.9263], ["Sr", 0.8849, 0.5673, 0.8361], ["Sr", 0.13, 0.3621, 0.7806], ["O", 0.7213, 0.4381, 0.4838], ["Sr", 0.0522, 0.4829, 0.9298], ["O", 0.7105, 0.4946, 0.799], ["Sr", 0.8893, 0.801, 0.7143], ["O", 0.9892, 0.9514, 0.8911], ["Sr", 0.1472, 0.6585, 0.7656], ["O", 0.0349, 0.6254, 0.8818], ["O", 0.6381, 0.9848, 0.4992], ["Sr", 0.6203, 0.1442, 0.5399], ["O", 0.0523, 0.6973, 0.9613], ["O", 0.5197, 0.3045, 0.8009], ["O", 0.7975, 0.0658, 0.9514], ["O", 0.7867, 0.7837, 0.4165], ["Sr", 0.201, 0.4136, 0.6039], ["Sr", 0.408, 0.6755, 0.6031], ["O", 0.0909, 0.3414, 0.653], ["O", 0.7104, 0.3917, 0.6412], ["O", 0.5358, 0.2033, 0.9602], ["Sr", 0.5063, 0.4037, 0.6116], ["O", 0.529, 0.7467, 0.811], ["O", 0.2679, 0.0458, 0.6517], ["O", 0.1818, 0.8403, 0.8111], ["Sr", 0.0985, 0.1451, 0.4525], ["O", 0.3789, 0.8654, 0.3926], ["Sr", 0.4792, 0.4969, 0.936], ["O", 0.7488, 0.223, 0.8746], ["Sr", 0.5292, 0.1767, 0.8533], ["O", 0.2754, 0.2682, 0.4182], ["Sr", 0.7343, 0.263, 0.9371], ["O", 0.2346, 0.0271, 0.9597], ["Sr", 0.2757, 0.0026, 0.8517], ["Sr", 0.2223, 0.4031, 0.6971], ["Sr", 0.2025, 0.4652, 0.4348], ["Sr", 0.752, 0.0142, 0.4435], ["Sr", 0.431, 0.1435, 0.6798], ["Sr", 0.605, 0.3866, 0.7398], ["Sr", 0.9179, 0.956, 0.6186], ["O", 0.0438, 0.9447, 0.7154], ["Sr", 0.0553, 0.1558, 0.5397], ["Sr", 0.4429, 0.5936, 0.6957], ["O", 0.8778, 0.3748, 0.9828], ["O", 0.8843, 0.3643, 0.3932], ["Sr", 0.6351, 0.9403, 0.809], ["O", 0.5127, 0.1914, 0.5976], ["O", 0.1257, 0.3275, 0.8955], ["O", 0.692, 0.8564, 0.9364], ["O", 0.6182, 0.0443, 0.6722], ["Sr", 0.9625, 0.8624, 0.8258], ["O", 0.8977, 0.8655, 0.9775], ["O", 0.9673, 0.9828, 0.4161], ["Sr", 0.904, 0.7633, 0.9108], ["O", 0.6124, 0.6356, 0.3952], ["Sr", 0.2492, 0.2394, 0.9402], ["O", 0.4406, 0.0306, 0.8095], ["O", 0.5966, 0.6045, 0.588], ["O", 0.3805, 0.8761, 0.9872], ["O", 0.4251, 0.327, 0.7143], ["Sr", 0.1637, 0.8748, 0.5152], ["Sr", 0.2459, 0.8889, 0.6943], ["O", 0.4388, 0.4942, 0.4195], ["O", 0.7281, 0.2203, 0.4206], ["Sr", 0.5582, 0.7694, 0.8785], ["Sr", 0.7802, 0.0095, 0.8846], ["O", 0.0329, 0.9605, 0.5614], ["O", 0.5402, 0.0228, 0.4178], ["O", 0.3603, 0.8476, 0.4892], ["O", 0.7222, 0.8941, 0.7469], ["O", 0.0048, 0.5472, 0.4187], ["O", 0.3751, 0.4743, 0.5593], ["O", 0.2101, 0.2394, 0.5717], ["O", 0.6902, 0.4807, 0.9556], ["O", 0.7848, 0.7821, 0.8553], ["Sr", 0.4882, 0.5169, 0.8164], ["Sr", 0.4126, 0.0478, 0.472], ["Sr", 0.891, 0.3473, 0.6727], ["Sr", 0.61, 0.9004, 0.6196], ["O", 0.8963, 0.0644, 0.8121], ["Sr", 0.0192, 0.0242, 0.9487], ["O", 0.3164, 0.7209, 0.7288], ["O", 0.3953, 0.9942, 0.727], ["O", 0.791, 0.2863, 0.7345], ["Sr", 0.2356, 0.6704, 0.8551], ["O", 0.0473, 0.2264, 0.9646], ["O", 0.249, 0.5209, 0.9565], ["O", 0.6618, 0.59, 0.7185]]}, "definitions": "The barrier for holes is the channel's valence edge less the insulator's, and that for electrons is the insulator's conduction edge less the channel's. By our own rule, the glass's valence edge passes over one filled level for every 20 anions, which in oxides usually puts it 0.2 to 0.7 eV under the highest, and with nitrogen can put it further. Its conduction edge passes over up to as many empty levels that are spread over fewer than ten atoms.", "run_times": ["r²SCAN and HSE06 on the channel's crystal in our DFT code (8 atoms): 44 s on 16 vCPUs (Intel Xeon).", "melt, quench and vibrations of the glass with PET-MAD, 6 runs (100 atoms): 852 to 1,405 s each on 4 vCPUs (AMD EPYC, Intel Xeon).", "r²SCAN relaxation of the glass in our DFT code, 6 runs (100 atoms): 129 to 1,080 s each on 16 vCPUs (AMD EPYC, Intel Xeon).", "levels of the glass in our DFT code, once with HSE06 and twice with dielectric-dependent PBE0, 6 runs (100 atoms): 289 to 394 s each on 16 vCPUs (AMD EPYC, Intel Xeon).", "melt and quench of the insulator on the channel with PET-MAD, 10 runs (226 atoms): 949 to 1,374 s each on 16 vCPUs (AMD EPYC).", "r²SCAN relaxation of the stack in our DFT code, 10 runs (226 atoms): 294 to 856 s each on 16 vCPUs (AMD EPYC, Intel Xeon)."]}